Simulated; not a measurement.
{"formula": "HfSnSi2O7", "space_group": "C2", "property": "point defect", "of": {"defect": "Al on Hf's site"}, "method": {"name": "HSE06 supercell at one k-point, with the atoms held where r²SCAN left them after a search in PBEsol, and corrected for its size", "program": "VASP 6.6.1, with our DFT code for the band gap and the permittivities, and pydefect 0.10.1 for the correction", "known_error": "Only two deep acceptors' levels were checked, which were 0.06 and 0.13 eV deeper than measured; it binds localised holes less deeply than our study in r²SCAN, by up to 2 eV in the widest gaps."}, "notes": ["Charges from +1 to −1 were calculated, in a supercell of 88 atoms whose images lie 10.6 Å apart. There, at one mean-value k-point, away from Γ, VASP relaxed nine defect structures with PBEsol, and then, with r²SCAN, the best at each charge that the defect held. A relaxation stops, often at its first step in the second functional, once it is predicted to gain under 4 meV more in the first or 8 meV in the second, and that gain is counted. One that runs out of steps may have up to 50 meV left. The size correction (after Kumagai and Oba) uses a static permittivity of 11 to 68 by axis.", "This Al has no valence electron left to give once the defect's charge is −1, so at +1 the further holes are on the host's atoms. Only the nearest neighbours are listed, so longer bonds may be left out.", "The remaining notes are on the crystal's structure and ground state.", "The gap in r²SCAN is typically 20 to 30% too narrow, by our tests."], "caution": "Some of these results are doubtful; see the notes after them.", "structure": {"cell": {"a": 7.013, "b": 8.667, "c": 4.661, "beta": 100.49}, "sites": [["Hf", "2a", 0, 0, 0], ["Sn", "2a", 0, 0.3931, 0], ["Si", "4c", 0.2111, 0.6812, 0.428], ["O", "2b", 0, 0.6268, 0.5], ["O", "4c", 0.1373, 0.1926, 0.2632], ["O", "4c", 0.1808, 0.8404, 0.2381], ["O", "4c", 0.2081, 0.0447, 0.7575]], "relaxed_in": "r²SCAN", "starting_structure": "a calculated one from the Open Quantum Materials Database"}, "values": {"host_band_gap_eV": 4.16, "stable_charges": null, "transition_levels": [{"charges": "+1/-1", "above_valence_band_eV": null, "below_conduction_band_eV": null}]}, "ground_state": {"method": "r²SCAN", "program": "our DFT code", "energy_above_hull_meV_per_atom": 97, "magnetic_order": "none"}, "notes_on_the_results": {"notes": ["VASP then ran HSE06 on four of the defect's structures and on the perfect cell, with the atoms held. Those are the states that were stable in r²SCAN or might become so, and the hybrid hasn't tested any other charge. The valence-band top is the perfect cell's highest level, moved by r²SCAN's step from its k-point to the true top, and the gap of 4.2 eV is HSE06's by our DFT code. These values leave out spin–orbit coupling, which narrows the ground state's gap by 0.04 eV.", "The study in r²SCAN has these doubts. A hole traps itself beside it by 1.28 eV, and in the perfect crystal by 1.29 eV, so the defect hardly binds it, and the energy and levels at a charge of 0 aren't counted. The hybrid ran only on its structures, so a level beside a charge of 0 isn't settled here either.", "As the Fermi level rises through the gap, the defect's charge seems to go from +1 to −1. (+1/−1) isn't settled, and came out 1.06 eV above the valence-band top and 3.10 eV below the conduction-band bottom. It takes more than one electron at once (negative U), and there the charge 0 lies 0.26 eV higher.", "Counting from the valence-band top, the study from r²SCAN's energies, in the same gap, has (+1/0) unsettled at 0.88 eV; (0/−1) at 1.28 eV. That study's energy at a charge of 0 isn't plain r²SCAN's, whose self-interaction tends to spread a carrier. The trapped hole's energy is taken from its orbital, as calculated in the same structure without that carrier. Not all of that study's levels are settled.", "At a charge of −1, it has 6 O at 1.90 to 2.03 Å, where Hf had 6 O at 2.04 to 2.19 Å. At a charge of +1, it has 5 O at 1.88 to 2.14 Å, where Hf had 6 O at 2.04 to 2.19 Å (of which 1 O is now 2.31 Å away).", "With self-interaction taken out, the study in r²SCAN traps a hole 1.28 eV from the valence-band top, at a charge of 0. Methods can differ by half an eV or more on such a carrier, even on one structure.", "HSE06 often makes so wide a gap too narrow, by a few tenths of an eV or, in the widest, by over 2 eV, so levels may lie further from one edge or both than is given, and one just inside the true gap may be missed."]}, "run_times": {"this_property": ["Our DFT code, r²SCAN single point (11 atoms, 75 k-points): 14 s on 4 vCPUs (Intel Xeon).", "Our DFT code, HSE06 single point (11 atoms, 36 k-points): 23 s on 16 vCPUs (AMD EPYC).", "Our DFT code, r²SCAN single point with band energies (11 atoms, 196 k-points, bands at 4 k-points): 20 s on 4 vCPUs (Intel Xeon).", "Our DFT code, r²SCAN DFPT Γ-point phonons, permittivity and Born charges with their ground state (11 atoms, 75 k-points, further k-points of its own for the field's response): 23 s on 16 vCPUs (AMD EPYC).", "pydefect, finite-size charge corrections, 17 runs: 2 to 3 s each on 4 vCPUs, summing to 43 s.", "Its runs, timed or not, include those on the perfect crystal, and the semilocal search for the defect's structures."]}}